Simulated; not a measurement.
{"series": "Hf(N(CH3)2)(Cp)* → Hf(N(CH3)2)* + (Cp)* (Cp is cyclopentadienyl, C5H5), on the clean faces of conductors", "what_changes": "the face", "about": "These values are gathered from the members' own records, and the series may have further members that aren't given here. A pair of members is compared in the methods that have both. The methods disagree on it if two put it in opposite orders, each by more than any stated margin, and it's otherwise too close to tell if one is within that margin. Signs are counted likewise. A percentage is null where the mean size is within the margin. Agreement between methods doesn't show that they're right.", "quantities": [{"quantity": "the reaction's energy, in eV", "methods_and_checks": ["Plane-wave PAW DFT. rev-vdW-DF2 made the structures and vibrations, from starts that learned potentials proposed, and r²SCAN+rVV10, optB88-vdW and RPBE are single points on those structures. optB88-vdW is close kin to rev-vdW-DF2, so their agreement shows little, and RPBE has no dispersion, so it binds large fragments too weakly. A star marks what is adsorbed. Each fragment is alone in its cell on a clean face, where a film that grows is crowded and rough. Energies are electronic, with no zero-point energy unless they say so. Against 9 binding energies of H, O and small molecules on Ru, Rh and Ir, derived from measurements, the mean absolute error was 0.33 eV (29% of the mean size) in rev-vdW-DF2, 0.49 (43%) in r²SCAN+rVV10, 0.33 (29%) in optB88-vdW and 0.29 (25%) in RPBE. In rev-vdW-DF2, all of them were too strong. RPBE's error is mostly that of NH₃ and two alkanes, which it binds too weakly or not at all. In rev-vdW-DF2, 7 differences between them of over 0.2 eV (0.61 on average) were 25% off, and 100% had the right sign. So rev-vdW-DF2 missed our pass mark (0.2 eV and 25%, with differences under 50% off and 85% right in sign). Trends between faces are barely tested. No measured case had a halogen, a precursor or a large ligand, or was on Mo or a compound. In all 26 whole reactions that were checked against tabulated enthalpies (of metal halides, carbonyls and RuO₄), all four methods put the way from the gaseous precursor to the film too far uphill, by a mean 1.6 to 1.9 eV a molecule (47% to 57% of the mean size). Their spread doesn't show this error, and how it's shared among the steps is unknown."], "members": [{"member": "HfN(100)", "rev-vdW-DF2": 1.35, "r²SCAN+rVV10": 1.3, "optB88-vdW": 1.26, "RPBE": 1.52}, {"member": "HfSi(210)", "rev-vdW-DF2": 1.44, "r²SCAN+rVV10": 1.69, "optB88-vdW": 1.46, "RPBE": 1.54}], "agreement": {"margin": 0.05, "all methods but RPBE": {"on_each_member's_sign": {"agree": 2, "disagree": 0}, "on_each_pair's_order": {"agree": 1, "disagree": 0}}, "all methods": {"on_each_member's_sign": {"agree": 2, "disagree": 0}, "on_each_pair's_order": {"agree": 0, "disagree": 0, "too_close_to_tell": 1}}, "r²SCAN+rVV10 against rev-vdW-DF2": {"on_each_member's_sign": {"agree": 2, "disagree": 0}, "on_each_pair's_order": {"agree": 1, "disagree": 0}, "mean_difference": 0.1, "mean_absolute_difference_as_percent_of_the_mean_size": 10.8, "mean_absolute_difference_in_changes_between_members_as_percent_of_their_mean_size": 333.3}, "optB88-vdW against rev-vdW-DF2": {"on_each_member's_sign": {"agree": 2, "disagree": 0}, "on_each_pair's_order": {"agree": 1, "disagree": 0}, "mean_difference": -0.035, "mean_absolute_difference_as_percent_of_the_mean_size": 3.9, "mean_absolute_difference_in_changes_between_members_as_percent_of_their_mean_size": 122.2}, "RPBE against rev-vdW-DF2": {"on_each_member's_sign": {"agree": 2, "disagree": 0}, "on_each_pair's_order": {"agree": 0, "disagree": 0, "too_close_to_tell": 1}, "mean_difference": 0.135, "mean_absolute_difference_as_percent_of_the_mean_size": 9.7, "mean_absolute_difference_in_changes_between_members_as_percent_of_their_mean_size": 77.8}}}, {"quantity": "the barrier, as the rise from the reactants to the highest of them, the top and the products, in eV", "methods_and_checks": ["Plane-wave PAW DFT. rev-vdW-DF2 made the structures and vibrations, from starts that learned potentials proposed, and r²SCAN+rVV10, optB88-vdW and RPBE are single points on those structures. optB88-vdW is close kin to rev-vdW-DF2, so their agreement shows little, and RPBE has no dispersion, so it binds large fragments too weakly. A star marks what is adsorbed. Each fragment is alone in its cell on a clean face, where a film that grows is crowded and rough. Energies are electronic, with no zero-point energy unless they say so. Against 15 barriers of small molecules on Ru, Rh, Ir and NiAl, derived from measurements (three are those of functionals that match molecular beams, one of them RPBE), the mean absolute error was 0.41 eV (46% of the mean size) in rev-vdW-DF2, 0.50 (55%) in r²SCAN+rVV10, 0.35 (39%) in optB88-vdW and 0.16 (18%) in RPBE. On average rev-vdW-DF2 put the 7 from the gas 0.56 eV (77%) too low, the 5 splittings on the surface 0.29 eV (31%) too low and the 3 recombinations 0.28 eV (22%) too high. In rev-vdW-DF2, 29 differences between them of over 0.2 eV (0.87 on average) were 58% off, and 86% had the right sign. So rev-vdW-DF2 missed our pass mark (0.2 eV and 25%, with differences under 50% off and 85% right in sign). RPBE met it. Trends between faces are barely tested. No measured case had a halogen, a precursor or a large ligand, or was on Mo or a silicide. In all 26 whole reactions that were checked against tabulated enthalpies (of metal halides, carbonyls and RuO₄), all four methods put the way from the gaseous precursor to the film too far uphill, by a mean 1.6 to 1.9 eV a molecule (47% to 57% of the mean size). Their spread doesn't show this error, and how it's shared among the steps is unknown."], "members": [{"member": "HfN(100)", "rev-vdW-DF2": 1.92, "r²SCAN+rVV10": 2.04, "optB88-vdW": 1.82, "RPBE": 2.14}, {"member": "HfSi(210)", "note": "On a rigid slab the saddle has no imaginary mode, so its lowest one is left out of the rates. ", "rev-vdW-DF2": 2.1, "r²SCAN+rVV10": 2.43, "optB88-vdW": 2.03, "RPBE": 2.28}], "agreement": {"margin": 0.05, "all methods but RPBE": {"on_each_member's_sign": {"agree": 2, "disagree": 0}, "on_each_pair's_order": {"agree": 1, "disagree": 0}}, "all methods": {"on_each_member's_sign": {"agree": 2, "disagree": 0}, "on_each_pair's_order": {"agree": 1, "disagree": 0}}, "r²SCAN+rVV10 against rev-vdW-DF2": {"on_each_member's_sign": {"agree": 2, "disagree": 0}, "on_each_pair's_order": {"agree": 1, "disagree": 0}, "mean_difference": 0.225, "mean_absolute_difference_as_percent_of_the_mean_size": 11.2, "mean_absolute_difference_in_changes_between_members_as_percent_of_their_mean_size": 116.7}, "optB88-vdW against rev-vdW-DF2": {"on_each_member's_sign": {"agree": 2, "disagree": 0}, "on_each_pair's_order": {"agree": 1, "disagree": 0}, "mean_difference": -0.085, "mean_absolute_difference_as_percent_of_the_mean_size": 4.2, "mean_absolute_difference_in_changes_between_members_as_percent_of_their_mean_size": 16.7}, "RPBE against rev-vdW-DF2": {"on_each_member's_sign": {"agree": 2, "disagree": 0}, "on_each_pair's_order": {"agree": 1, "disagree": 0}, "mean_difference": 0.2, "mean_absolute_difference_as_percent_of_the_mean_size": 10.0, "mean_absolute_difference_in_changes_between_members_as_percent_of_their_mean_size": 22.2}}}]}